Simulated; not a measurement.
{"what": "Modifying a surface, as before an etch: added HF, on bare amorphous InGaZnO₄", "coverage": "2 HF molecules in the cell, which is 1.7 per nm²", "series": "The coverage changes, through 1, 2, 4, 7, 9 and 14 in the cell.", "method": "Plane-wave PAW DFT in our DFT code, with a smooth cutoff centred on 570 eV, a Γ-centred 2×2 mesh, a dipole correction, and Gaussian smearing of 0.02 eV, extrapolated to zero. Slabs and gases were relaxed in r²SCAN+rVV10. RPBE, rev-vdW-DF2 and HSE06 are single points on the r²SCAN+rVV10 structures and lattice, and of those only rev-vdW-DF2 has dispersion. The cell keeps the untreated lattice, so a modified layer can be strained. Energies have no zero-point, thermal or spin–orbit terms, and none is a barrier. Each slab's energy had a search for lower electronic states, spin-polarised ones included (a lighter one in HSE06). Each gas is the lowest of a few shapes, in each functional's own lowest spin, which needn't be the measured ground state.", "starting_surface": "Ga₁₂In₁₂Zn₁₂H₆O₅₁, over 116.4 Å². The slab was cut from a glass that the learned potential PET-MAD-S 1.6 quenched from the melt, and that r²SCAN+rVV10 relaxed to zero stress. Its lower part is held, and carries three split water molecules. That potential placed the water, and annealed the slab, and r²SCAN+rVV10 then chose among several forms. This is one patch of 1.2 nm² of one glass, whose sites differ from each other and from other patches'.", "search": "Basin hopping with short anneals, on the learned potentials PET-MAD-XS and PET-MAD-S (1.6), which have no spin, tried 4,289 structures, with the added atoms on the surface, in its bonds and beneath it. From the lowest, 200 more were tried on another learned potential. The lowest structures at a neighbouring coverage (after a further search) and with other added elements were also tried here, first on a learned potential. The surface's own atoms could move, but none was added or lost. A structure didn't count if a molecule had come off (but for a hydride that hydrogen bonds hold), if two like added atoms had bonded, if one lay among the held atoms, or if it stood over 6 Å above the starting top. DFT calculated 22 of them and relaxed 22, with PET-MAD-S choosing the optimiser's steps. The lowest in this cell needn't be the real surface's form, nor one that it can reach.", "known_errors": "This surface's values haven't been checked against measurements. On elemental metals, r²SCAN+rVV10 overbound 14 measured adatoms by a mean 12% of their bonds (0.41 eV), and RPBE erred by 5%. Against nine measured enthalpies of reactions among main-group gases, the bare electronic energies were off by a mean 2% (0.16 eV) in r²SCAN+rVV10, 8% in RPBE, 5% in rev-vdW-DF2 and 2% in HSE06. Against four of tungsten's fluorides, which also lack spin–orbit coupling, r²SCAN+rVV10 overbound by a mean 7% (0.9 eV). Removal energies haven't been checked against measurements, and aren't etch rates. They can jump by several eV between coverages, with how well the hole heals. Of about 1,600 whose remaining atoms another calculation also reached, a fifth were over 10% lower with the rest in its lowest known form. RPBE's removal energies can be far below the others'. In one test each on Si, TiN and HfO₂, relaxing the slabs in RPBE at its own volume raised them by 1, 5 and 19% (up to 0.65 eV), which closed under a fifth of that difference. A second search, twice as hard and from another seed, ended over 0.05 eV a cell above or below the first in 3 of 78 plain overlayers, and in 33 of 76 rebuilt layers. Those 33 differed by a median 3% of the mean reaction energy (0.04 eV), and four by over 10%. On the same structures and one k-point, VASP differed from our DFT code by a mean 0.7% in both 173 reaction energies (0.01 eV) and 100 removal energies (0.03 eV). Lower structures can still have been missed. A rebuilt layer's shift of levels depends on the structure that its search ended in, which all the methods share. In 76 such layers a second search moved it by a mean 22% (0.24 eV) in r²SCAN+rVV10, and by up to 2 eV, with a change of sign. It moved 78 plain overlayers' shifts by a mean 4%, and seven of those by 0.05 to 0.5 eV.", "lowest_structure_in_r²SCAN+rVV10": "Back bonds broken in the cell: 1. Added atoms that lie beneath a neighbour, other than H on N, O or a halogen: 1. Still whole: 0 of the 2 HF. A structure with no broken back bond, and no added atom beneath a neighbour, is within 0.01 eV for each added atom, which is too near to rank.", "reaction_energies_eV (negative is downhill)": [{"reaction": "HF(g) → HF(surface, split or whole)", "mean_from_the_starting_surface": {"r²SCAN+rVV10": -1.96, "RPBE": -1.16, "rev-vdW-DF2": -1.61, "HSE06": -1.64}, "methods_on_its_sign": "they agree", "mean_from_1_to_2_in_the_cell": {"r²SCAN+rVV10": -1.88, "RPBE": -1.36, "rev-vdW-DF2": -1.57, "HSE06": -1.77}}], "taking_off_an_atom": {"about": "The energy to take one atom of the surface into the gas, alone or with ligands from within 5 Å. PET-MAD-S ranked up to 12 unlike atoms that have enough within that reach, mostly with only their own and the nearest others, and DFT relaxed what the easiest of those left behind. That had no further search, so each value is an upper bound on its reaction's energy in this cell. A lone atom was taken from a modified site. Bonds and moves are net changes, since a like atom can drop into the hole. Only these products were tried.", "from_this_surface": [{"leaves_as": "ZnF₂(g)", "its_unpaired_electrons_in_r²SCAN+rVV10": 0, "energy_eV": {"r²SCAN+rVV10": 5.31, "RPBE": 3.08, "rev-vdW-DF2": 4.3, "HSE06": 4.54}, "methods_on_the_sign": "they agree", "bonds_cut": {"Zn–O": 3, "In–F": 1, "Ga–F": 2}, "its_ligands": "It had 1 of its 2 ligands, and took 1 from other atoms.", "atoms_tried": 1, "largest_move_of_the_rest_Å": 1.94, "with_the_rest_in_its_lowest_known_form": {"about": "Another calculation reached a lower structure of the remaining atoms, by taking ZnCl₂ off the surface with added HCl (2 in the cell). Getting there from this one may take several hops, which weren't calculated.", "energy_eV": {"r²SCAN+rVV10": 3.98, "RPBE": 2.02, "rev-vdW-DF2": 3.18, "HSE06": 3.12}}}, {"leaves_as": "H₂O(g)", "its_unpaired_electrons_in_r²SCAN+rVV10": 0, "energy_eV": {"r²SCAN+rVV10": 2.86, "RPBE": 2.07, "rev-vdW-DF2": 2.48, "HSE06": 2.72}, "methods_on_the_sign": "they agree", "bonds_cut": {"Zn–O": 1, "Ga–O": 2, "O–H": 2}, "net_bonds_gained_by_the_rest": {"Ga–O": 1, "Zn–F": 1, "Ga–F": 1}, "its_ligands": "It had none of its 2 ligands, and took 2 from other atoms.", "atoms_tried": 3, "largest_move_of_the_rest_Å": 2.86, "with_the_rest_in_its_lowest_known_form": {"about": "Another calculation reached a lower structure of the remaining atoms, as the surface with O replaced by 2 F (1 in the cell). Getting there from this one may take several hops, which weren't calculated.", "energy_eV": {"r²SCAN+rVV10": 1.72, "RPBE": 1.15, "rev-vdW-DF2": 1.46, "HSE06": 1.61}}}]}, "the_modified_layer": {"about": "All in r²SCAN+rVV10, as means over each group. For the surface's own atoms, two numbers are the values before and after the modification. Bonds are judged by distance. A back bond joins two of the starting surface's atoms, other than H and terminal groups, and counts as broken once it's 25% longer or another atom has gone into it. ICOHP (more negative for a stronger covalent bond, and not a bond energy) and the bond order ICOBI come from our DFT code's own, still provisional projection, and compare only between bonds of the same elements. Bader's charges are left out where their basins are in doubt. Löwdin's depend on the projection, and show only trends.", "added_atoms": [{"atoms": "1 F, bonded to 1 Ga, 1 In and 1 Zn, with at least one of those over 0.6 Å above it", "height_over_those_Å": -0.52, "Bader_charge_e": -0.79, "Löwdin_charge_e": -0.54, "F–In": {"length_Å": 2.186, "ICOHP_eV": -2.85, "ICOBI": 0.27}, "F–Zn": {"length_Å": 2.048, "ICOHP_eV": -0.77, "ICOBI": 0.08}, "F–Ga": {"length_Å": 2.105, "ICOHP_eV": -2.9, "ICOBI": 0.26}}, {"atoms": "1 F, bonded to 1 Ga", "height_over_those_Å": 1.41, "Bader_charge_e": -0.75, "Löwdin_charge_e": -0.51, "F–Ga": {"length_Å": 1.76, "ICOHP_eV": -6.92, "ICOBI": 0.66}}, {"atoms": "2 H, bonded to 1 O", "height_over_those_Å": 0.62, "Bader_charge_e": 0.6, "Löwdin_charge_e": 0.42, "H–O": {"length_Å": 0.964, "ICOHP_eV": -9.32, "ICOBI": 0.8}}], "lowest_and_highest_added_atom_over_the_starting_top_Å": [-2.96, 0.63], "mean_distance_to_the_nearest_like_added_atom_Å": {"H": 6.54, "F": 5.31}, "the_surface's_atoms": [{"atoms": "2 Ga, bonded to 1 F of the added atoms", "rise_Å": -0.17, "Bader_charge_e": [1.91, 1.99], "change_of_Löwdin_charge_e": 0.06, "back_bonds_an_atom": {"before": 4.0, "kept": 3.5, "broken": 0.5}, "kept_back_bonds": {"to": "O", "length_Å": [1.873, 1.876], "ICOHP_eV": [-5.68, -5.62], "ICOBI": [0.615, 0.594]}}, {"atoms": "1 In, bonded to 1 F of the added atoms", "rise_Å": -0.01, "Bader_charge_e": [1.92, 1.99], "change_of_Löwdin_charge_e": 0.05, "back_bonds_an_atom": {"before": 4.0, "kept": 4.0}, "kept_back_bonds": {"to": "O", "length_Å": [2.092, 2.129], "ICOHP_eV": [-4.69, -4.3], "ICOBI": [0.578, 0.514]}}, {"atoms": "2 O, bonded to 1 H of the added atoms", "rise_Å": 0.01, "Bader_charge_e": [-1.2, -1.24], "change_of_Löwdin_charge_e": 0.02, "back_bonds_an_atom": {"before": 2.0, "kept": 1.5, "broken": 0.5}, "kept_back_bonds": {"to": "Ga, In", "length_Å": [1.865, 1.939], "ICOHP_eV": [-6.5, -5.38], "ICOBI": [0.8, 0.609]}}, {"atoms": "1 Zn, bonded to 1 F of the added atoms", "rise_Å": 0.04, "Bader_charge_e": [1.28, 1.33], "change_of_Löwdin_charge_e": 0.02, "back_bonds_an_atom": {"before": 3.0, "kept": 3.0}, "kept_back_bonds": {"to": "O", "length_Å": [1.905, 1.931], "ICOHP_eV": [-2.29, -2.1], "ICOBI": [0.308, 0.276]}}], "broken_back_bonds_in_the_cell": 1}, "levels_eV": {"about": "The edges are the highest filled and lowest empty levels on the mesh, from the vacuum over the top face. The whole slab's are often states of its untreated back, so the upper half's take only levels with a third or more of their weight above about the starting slab's middle, and can jump by 1 eV or more as a level crosses that share. They are a thin slab's, which may be surface states, and aren't the bulk's ionisation energy or electron affinity.", "edges": {"r²SCAN+rVV10": {"before": {"whole_slab": [-7.22, -5.3], "upper_half": [-7.22, -5.3]}, "after": {"whole_slab": [-6.74, -4.78], "upper_half": [-6.74, -4.78]}}, "HSE06": {"before": {"whole_slab": [-8.01, -4.99], "upper_half": [-8.01, -4.99]}, "after": {"whole_slab": [-7.58, -4.45], "upper_half": [-7.58, -4.45]}}}, "rise_of_the_vacuum_level_over_the_held_atoms'_potential": {"r²SCAN+rVV10": -0.52, "RPBE": -0.46, "rev-vdW-DF2": -0.47, "HSE06": -0.54}}, "other_structures": {"others_that_r²SCAN+rVV10_relaxed_to_within_0.01_to_0.2_eV_a_cell": 7, "some_with_other_sites_or_bonds (which needn't be the next lowest)": [{"r²SCAN+rVV10_energy_above_this_one_eV_a_cell": 0.02, "added_atoms": "2 H bonded to 1 O; 1 F bonded to 1 Ga and 1 Zn; 1 F bonded to 2 Zn. Broken bonds of the surface's own: 0."}, {"r²SCAN+rVV10_energy_above_this_one_eV_a_cell": 0.02, "added_atoms": "2 H bonded to 1 O; 1 F bonded to 1 Ga and 1 Zn; 1 F bonded to 2 Zn. Broken bonds of the surface's own: 2. New ones: 2."}, {"r²SCAN+rVV10_energy_above_this_one_eV_a_cell": 0.13, "added_atoms": "2 H bonded to 1 O; 1 F bonded to 1 Ga; 1 F bonded to 2 Zn. Broken bonds of the surface's own: 1."}]}, "structure": {"about": "Relaxed in r²SCAN+rVV10, in Cartesian Å, and without its 47 deepest atoms.", "cell": [[10.829, 0.0, 0.0], [0.318, 10.751, 0.0], [0.0, 0.0, 31.0]], "added": ["H 0.85 4.61 13.99", "F 7.57 6.65 13.64", "H 6.27 8.28 13.62", "F 0.94 6.65 10.40"], "others": ["O 6.11 9.13 13.20", "O 0.66 4.16 13.16", "O 10.45 6.81 12.61", "O 3.87 3.52 12.42", "Ga 8.62 6.67 12.23", "In 2.02 2.96 12.08", "Zn 0.80 8.07 11.86", "O 2.55 8.73 11.77", "Ga 10.88 5.23 11.67", "O 9.02 4.96 11.55", "Ga 6.75 9.13 11.54", "O 9.41 2.00 11.39", "Zn 9.04 0.17 11.33", "O 1.24 1.38 11.14", "Zn 1.92 10.34 11.05", "O 7.51 10.73 11.04", "O 8.02 7.84 11.00", "Ga 8.28 3.39 10.96", "O 6.52 2.97 10.92", "O 10.64 9.56 10.87", "Ga 4.71 3.38 10.84", "O 1.08 4.16 10.54", "Zn 3.84 8.43 10.39", "O 5.71 8.54 10.11", "O 4.30 1.75 9.93", "In 10.70 2.14 9.63", "In 6.36 1.26 9.61", "O 4.24 4.65 9.60", "O 2.83 10.27 9.30", "In 2.32 5.43 9.22", "Ga 7.08 7.58 9.20", "O 8.96 3.37 9.20", "O 7.15 5.72 9.18", "Ga 10.24 9.30 9.06", "O 3.23 7.33 8.89", "Ga 2.93 1.24 8.78", "O 9.99 0.34 8.55", "Ga 8.67 5.02 8.42", "O 8.76 8.31 8.38", "O 1.51 2.39 8.36", "Zn 5.70 4.58 8.29", "O 10.41 5.52 8.18", "O 6.56 0.09 7.98", "Zn 2.42 8.98 7.97", "O 6.47 2.80 7.96", "O 0.56 8.51 7.87"]}, "run_times": ["r²SCAN+rVV10 relaxation of the starting surface in our DFT code, with other functionals' single points (93 atoms): 1,005 s on 16 vCPUs (Intel Xeon).", "r²SCAN+rVV10 relaxations of a gas in our DFT code, with other functionals' single points, 3 runs (2 to 3 atoms): 800 to 1,851 s each on 8 vCPUs (AMD EPYC, Intel Xeon).", "relaxations with the treatment undone, on the learned potential PET-MAD-S (1.6): 67 s on 16 vCPUs (Intel Xeon).", "HSE06 single points in our DFT code, from r²SCAN+rVV10's states (93 atoms): 36 s on one H200.", "basin hopping on the learned potentials PET-MAD-XS and PET-MAD-S (1.6), 3 runs (97 atoms): 631 to 1,168 s each on 16 vCPUs (AMD EPYC, Intel Xeon).", "random changes to structures, with no calculation: 5 s on 4 vCPUs (Intel Xeon).", "relaxations with a learned potential, and not DFT, 3 runs (97 atoms): 2 to 25 s each on one shared H100.", "r²SCAN+rVV10 relaxations of a coverage's candidates in our DFT code, with other functionals' single points, 2 runs (97 atoms): 1,063 to 2,664 s each on 16 vCPUs (AMD EPYC, Intel Xeon).", "r²SCAN+rVV10 relaxations of the surfaces that products leave behind, in our DFT code, with other functionals' single points (94 atoms): 1,257 s on 16 vCPUs (AMD EPYC).", "HSE06 single points in our DFT code, from r²SCAN+rVV10's states (94 atoms): 4,148 s on 32 vCPUs (Intel Xeon)."]}